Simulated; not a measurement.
{"formula": "Cu2RhSe2S", "space_group": "C2/m", "property": "electric field gradients and quadrupole couplings", "method": {"name": "r²SCAN", "program": "dft", "known_error": "In our tests on 74 crystals, 83 quadrupole couplings of various elements lay typically 10% from the measured ones, and within 25% four times in five, though small ones can be far off."}, "notes": ["The gradients are for atoms at rest. Vzz is the tensor's principal value of largest size. A coupling is the size of eQVzz/h, for the isotope's tabulated quadrupole moment Q (Stone, IAEA, INDC(NDS)-0833, 2021). A site's number counts its element's sites in the structure's order."], "caution": "Some of these results are doubtful; see the notes after them.", "structure": {"cell": {"a": 18.042, "b": 3.65, "c": 6.683, "beta": 93.07}, "sites": [["Cu", "4i", 0.0292, 0, 0.174], ["Cu", "4i", 0.2956, 0, 0.5441], ["Rh", "4i", 0.3428, 0, 0.9457], ["Se", "4i", 0.2445, 0, 0.2073], ["Se", "4i", 0.4229, 0, 0.6377], ["S", "4i", 0.0961, 0, 0.8899]], "relaxed_in": "r²SCAN", "starting_structure": "a calculated one from the Open Quantum Materials Database"}, "values": {"sites": {"Cu1": {"Vzz_1e21_V_per_m2": 0.43, "asymmetry": 0.01, "Vzz_axis": "towards a neighbouring S", "isotope": "63Cu", "quadrupole_coupling_size_MHz": 2.28, "highest_NQR_line_MHz": 1.14}, "Cu2": {"Vzz_1e21_V_per_m2": -3.48, "asymmetry": 0.48, "Vzz_axis": "at 15° to its shortest bond (to Se)", "isotope": "63Cu", "quadrupole_coupling_size_MHz": 18.5, "highest_NQR_line_MHz": 9.6}, "Rh": {"Vzz_1e21_V_per_m2": -1.96, "asymmetry": 0.9}, "Se1": {"Vzz_1e21_V_per_m2": 4.89, "asymmetry": 0.47}, "Se2": {"Vzz_1e21_V_per_m2": -13.3, "asymmetry": 0.8}, "S": {"Vzz_1e21_V_per_m2": -6.99, "asymmetry": 0.04, "isotope": "33S", "quadrupole_coupling_size_MHz": 11.7, "highest_NQR_line_MHz": 5.87}}}, "ground_state": {"method": "r²SCAN", "program": "dft", "energy_above_hull_meV_per_atom": 107, "magnetic_order": "none"}, "notes_on_the_results": {"notes": ["At Cu1, a coarser mesh of k-points changes the gradient by 11%.", "By Löwdin's projections, Cu1's d orbitals hold 9.66 electrons, and dxy + dx²−y² − (dxz + dyz)/2 − dz² is +0.02, with z along the axis of Vzz; Cu2's d orbitals hold 9.77 electrons, and dxy + dx²−y² − (dxz + dyz)/2 − dz² is +0.04, with z along the axis of Vzz. These counts move charge from anions to cations, so they compare only between sites with like neighbours, and to about 0.03 electron. A positive imbalance makes Vzz more positive, but uneven p orbitals, which aren't counted, often outweigh it.", "At Rh, Se1, Se2 and S, a coarser mesh of k-points may change the gradient by up to a quarter, or by 0.04 × 10²¹ V/m² where it is small.", "Where the asymmetry is near 1, Vzz's sign and axis say little."]}, "run_times": {"this_property": ["r²SCAN single point with electric field gradients, 2 runs (12 atoms): 34 s (450 k-points) and 45 s (864 k-points) on 16 vCPUs (Intel Xeon).", "r²SCAN single point (12 atoms, 450 k-points): 28 s on 16 vCPUs (Intel Xeon).", "Together these used 29 vCPU-minutes."]}}